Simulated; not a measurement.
{"formula": "RbK3Np2Se6", "space_group": "C2/m", "property": "electric field gradients and quadrupole couplings", "method": {"name": "r²SCAN+rVV10", "program": "dft", "known_error": "In our tests on 74 crystals, none a known magnet or with a U, 83 quadrupole couplings lay typically 10% from the measured ones, but small ones can be far off, and in four salts with nearly degenerate d orbitals Fe's Mössbauer splittings were mostly 1.6 to 3 times too large."}, "notes": ["The gradients are for atoms at rest. Vzz is the tensor's principal value of largest size. A coupling is the size of eQVzz/h, for the isotope's tabulated quadrupole moment Q (Stone, IAEA, INDC(NDS)-0833, 2021). A site's number counts its element's sites in the structure's order.", "Spin–orbit coupling is left out, which can move the gradients at and beside Np. In our tests it moved some heavy elements' by next to nothing, and Bi's in Bi₂Se₃ by over half.", "The gradients are those of the magnetic state, whose order, uneven filling of the orbitals or slight distortion can give a site a gradient or an asymmetry that the structure's symmetry forbids. Where it makes a site's atoms differ, the largest is given. An NQR line leaves out the hyperfine field of that order, which would split it.", "The remaining notes are on the crystal's structure and ground state.", "A partly filled 5f shell has several states in r²SCAN, and a calculation can end in one that is up to 0.1 eV per atom above the lowest, with another gap and another ranking of the magnetic orders.", "The ground state's moments on neptunium are the spins alone, without the orbital moments that spin–orbit coupling brings. The real moments on neptunium, and their order, may be quite different, or they may vanish.", "r²SCAN puts the filled 5f levels of neptunium too high and the empty ones too low, so the real gap may be much wider than r²SCAN's.", "With spin–orbit coupling a gap in r²SCAN+rVV10 is usually too narrow, so it needn't be nearer the real one than the gap without.", "r²SCAN+rVV10 can choose the wrong magnetic order, or give one to a crystal that really has none."], "caution": "Some of these results are doubtful; see the notes after them.", "structure": {"cell": {"a": 19.48, "b": 4.313, "c": 9.263, "beta": 104.09}, "sites": [["Rb", "2a", 0, 0, 0], ["K", "2c", 0, 0, 0.5], ["K", "4i", 0.3459, 0, 0.1636], ["Np", "4i", 0.3308, 0, 0.6641], ["Se", "4i", 0.1771, 0, 0.1362], ["Se", "4i", 0.1779, 0, 0.5563], ["Se", "4i", 0.4724, 0, 0.7249]], "relaxed_in": "r²SCAN+rVV10", "starting_structure": "a calculated one from the Alexandria database"}, "values": {"sites": {"Rb": {"Vzz_1e21_V_per_m2": -5.35, "asymmetry": 0.8, "isotope": "87Rb", "quadrupole_coupling_size_MHz": 17.3, "highest_NQR_line_MHz": 9.5}, "K1": {"Vzz_1e21_V_per_m2": 3.13, "asymmetry": 0.29, "Vzz_axis": "at 83° to its shortest bond (to Se)", "isotope": "39K", "quadrupole_coupling_size_MHz": 4.57, "highest_NQR_line_MHz": 2.31}, "K2": {"Vzz_1e21_V_per_m2": 1.38, "asymmetry": 0.85, "Vzz_axis": "along b", "isotope": "39K", "quadrupole_coupling_size_MHz": 2.02, "highest_NQR_line_MHz": 1.12}, "Np": {"Vzz_1e21_V_per_m2": null}, "Se1": {"Vzz_1e21_V_per_m2": -4.33, "asymmetry": 0.45}, "Se2": {"Vzz_1e21_V_per_m2": -1.53, "asymmetry": 0.33}, "Se3": {"Vzz_1e21_V_per_m2": 3.29, "asymmetry": 0.45}}}, "ground_state": {"method": "r²SCAN+rVV10", "program": "dft", "energy_above_hull_meV_per_atom": 46, "magnetic_order": "antiferromagnetic"}, "notes_on_the_results": {"notes": ["In 10²¹ V/m², Vzz comes out as +11.5 (asymmetry 0.73) at Np. That isn't given as a value, since the f shell may be partly filled, and this calculation can't be relied on for which of its orbitals are filled.", "Where the asymmetry is near 1, Vzz's sign and axis say little.", "The remaining notes are on the crystal's structure and ground state.", "The ground state's band edges weren't searched for again with spin–orbit coupling, so its gap with that may be too wide."]}, "run_times": {"this_property": ["r²SCAN+rVV10 single point with electric field gradients (24 atoms, 60 k-points, spin-polarised): 24 min on 16 vCPUs (Intel Xeon)."]}}